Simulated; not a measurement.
{"formula": "CuSbF7", "space_group": "Imma", "property": "altermagnetism and spin splitting", "method": {"name": "r²SCAN+U (U = 3 eV on Cu)", "program": "dft", "known_error": "Its classing of a given order agreed with a second analysis for all 137 antiferromagnets in our tests, and r²SCAN overstated the largest splitting by 40% in the one metal that we set against photoemission (Yang et al., arXiv:2405.12575)."}, "notes": ["These values belong to the calculated collinear order, which may well not be the real one, and another order would have others.", "A mean splitting is over a k-mesh with points where symmetry allows no splitting, which in our tests made it typically 5% too low, and can hide most of a small one.", "The remaining notes are on the crystal's structure and ground state.", "In our tests on five chlorides and bromides, the gap in r²SCAN with a U was up to 1.5 eV too narrow. We have tested no fluoride, whose gap may be several eV too narrow.", "r²SCAN+U can choose the wrong magnetic order, or give one to a crystal that really has none."], "caution": "Some of these results are doubtful; see the notes after them.", "values": {"is_altermagnet": true, "largest_spin_moment_within_a_sphere_μB": 0.8, "wave_type": "d", "mean_splitting_in_the_top_1_eV_of_filled_states_eV": 0.016, "mean_splitting_in_the_bottom_1_eV_of_empty_states_eV": 0.025, "largest_splitting_in_those_filled_states_eV": 0.134, "is_clearly_below_other_sorts_of_order": false, "best_other_order_less_best_altermagnet_meV_per_magnetic_atom": 0.0}, "structure": {"cell": {"a": 7.037, "b": 11.252, "c": 7.114}, "sites": [["Cu", "4c", 0.25, 0.25, 0.25], ["Sb", "4a", 0, 0, 0], ["F", "4e", 0, 0.25, 0.3304], ["F", "8h", 0, 0.0378, 0.7452], ["F", "16j", 0.191, 0.1181, 0.0447]], "relaxed_in": "r²SCAN+U (U = 3 eV on Cu)", "starting_structure": "a guess, made by putting other elements into another crystal's structure, and relaxing or resizing it with learned potentials"}, "ground_state": {"method": "r²SCAN+U", "program": "dft", "energy_above_hull_meV_per_atom": 0, "magnetic_order": "antiferromagnetic"}, "notes_on_the_results": {"notes": ["In the calculated order, spins are opposed in all of the Cu–Cu pairs at 3.52 Å. The real crystal's pattern can be another.", "It is an altermagnet, of d-wave type. No translation or inversion takes one spin's atoms to the other's, but a twofold rotation does. So the two spins' bands are split, with a sign that changes across two surfaces through Γ. Of the orders that were searched, the best that isn't an altermagnet lies within 0.5 meV per Cu of it, which is too close to rank. That compares the best order of each sort on the structure and k-points of the search's rougher runs, and so leaves out what each gains by relaxing. The two oppose about the same shares of the near pairs of spins, so a list of orders by those shares may show them as one. An order that alternates from cell to cell is no altermagnet. For each of the 4 distinct ways to double the cell, the one that is most like this order was also run, with no atom moved from this order's own relaxed structure. The lowest of those, which alternates across the (011) planes, lies within 0.5 meV per Cu of it, which is too close to rank. The energy that is given for the best other order counts the lowest of the doubled cells too.", "The splittings leave out spin–orbit coupling, and are between each band and the same band of the other spin at its k-point. The largest splitting found in the top 1 eV of the filled states is 0.13 eV, between −0.76 and −0.62 eV from the valence top, at a point near k = (0.33, 0, 0.53). Bands are paired in order of energy, which understates a splitting where they cross. Here k is in the reciprocal axes of the conventional cell."]}, "run_times": {"this_property": ["r²SCAN+U single point, 5 runs (spin-polarised): from 12 s (18 atoms, 4×4×4 k-mesh) to 37 s (36 atoms, 32 k-points) on 16 vCPUs (AMD EPYC), summing to 2.0 min."]}}